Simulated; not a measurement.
{"formula": "Cs2Li2B2P4O15", "space_group": "P-1", "property": "spin–orbit splittings at the band edges", "method": {"name": "r²SCAN with spin–orbit coupling", "program": "dft", "known_error": "In our tests on 11 semiconductors with no atom heavier than tellurium, r²SCAN's split-off energies were typically 5% under the measured ones (in Carrier and Wei, arXiv:cond-mat/0403409), while its gaps are usually too narrow, and its spin splittings have had only one test against measurement (Sakano et al., arXiv:1205.3005)."}, "notes": ["The bands, and so the gap, were made self-consistent with spin–orbit coupling, with no atom moved.", "The crystal has an inversion, which with time reversal keeps every level twofold, so no band's spins are split.", "Coordinates of k are in the reciprocal axes of the conventional cell.", "The remaining notes are on the crystal's structure and ground state.", "The gap in r²SCAN is typically 20 to 30% too narrow, by our tests."], "values": {"r²SCAN_gap_without_the_coupling_eV": 6.26, "r²SCAN_gap_with_the_coupling_eV": 6.26, "valence_top_at": "zone-boundary point k = (0.5, 0, 0.5)", "conduction_bottom_at": "Γ", "valence_spin_splitting_meV": 0, "valence_spin_splitting_coefficient_α_eV_Å": 0, "conduction_spin_splitting_meV": 0, "conduction_spin_splitting_coefficient_α_eV_Å": 0}, "structure": {"cell": {"a": 7.074, "b": 7.817, "c": 13.988, "alpha": 86.57, "beta": 76.32, "gamma": 66.51}, "sites": [["Cs", "2i", 0.1004, 0.2404, 0.3483], ["Cs", "2i", 0.2816, 0.8159, 0.8638], ["Li", "2i", 0.2189, 0.2234, 0.0103], ["Li", "2i", 0.2854, 0.2553, 0.7773], ["B", "2i", 0.1366, 0.7192, 0.2835], ["B", "2i", 0.4616, 0.7554, 0.5094], ["P", "2i", 0.1672, 0.5791, 0.1065], ["P", "2i", 0.2642, 0.1109, 0.5963], ["P", "2i", 0.3477, 0.8419, 0.1271], ["P", "2i", 0.4864, 0.5253, 0.3566], ["O", "2i", 0.0328, 0.6764, 0.0367], ["O", "2i", 0.0192, 0.1944, 0.6264], ["O", "2i", 0.0386, 0.6665, 0.2147], ["O", "2i", 0.215, 0.9953, 0.0728], ["O", "2i", 0.2294, 0.8522, 0.2391], ["O", "2i", 0.2559, 0.371, 0.1065], ["O", "2i", 0.2998, 0.5465, 0.3094], ["O", "2i", 0.3135, 0.9516, 0.5207], ["O", "2i", 0.3188, 0.2643, 0.5324], ["O", "2i", 0.3295, 0.4595, 0.7153], ["O", "2i", 0.3659, 0.642, 0.0895], ["O", "2i", 0.3704, 0.0544, 0.6798], ["O", "2i", 0.3873, 0.6653, 0.4461], ["O", "2i", 0.4303, 0.1745, 0.8816], ["O", "2i", 0.4457, 0.6771, 0.6067]], "relaxed_in": "r²SCAN", "starting_structure": "a calculated one from the Materials Project"}, "ground_state": {"method": "r²SCAN", "program": "dft", "energy_above_hull_meV_per_atom": 0, "magnetic_order": "none"}, "notes_on_the_results": {"notes": ["Without the coupling, neither edge is a threefold level that lies clear of the other bands, so no split-off energy is given."]}, "run_times": {"this_property": ["r²SCAN+SOC single point with band energies (50 atoms, 18 k-points, with a search for the band edges over many further k-points): 46 s on 16 vCPUs (AMD EPYC)."]}}